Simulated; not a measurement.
{"formula": "Y2Ag3ScS6", "space_group": "C2/m", "property": "lattice thermal conductivity", "of": {"temperature_K": 300}, "method": {"name": "harmonic phonons by finite displacements in r²SCAN", "program": "Our DFT code for the forces and phonopy 4.13 for the interpolation, with our own scripts for the force constants and sums", "known_error": "In our tests of r²SCAN, 11 of 136 crystals with a measured structure had an imaginary mode, and in 7 crystals whose lowest mode was at 20i to 73i cm⁻¹, VASP's lay within 9 cm⁻¹ of it."}, "notes": ["The remaining notes are on the crystal's structure and ground state.", "r²SCAN puts Cu's and Ag's filled d levels too high, so such a compound's gap is typically 0.6 to 1.1 eV too narrow, and can close."], "caution": "Some of these results are doubtful; see the notes after them.", "values": {"conductivity_W_per_m_K": null}, "structure": {"cell": {"a": 15.655, "b": 3.93, "c": 8.898, "beta": 104.52}, "sites": [["Ag", "2a", 0, 0, 0], ["Ag", "4i", 0.332, 0, 0.706], ["Y", "4i", 0.3379, 0, 0.1757], ["Sc", "2c", 0, 0, 0.5], ["S", "4i", 0.1584, 0, 0.0422], ["S", "4i", 0.1689, 0, 0.6191], ["S", "4i", 0.4871, 0, 0.6903]], "relaxed_in": "r²SCAN", "starting_structure": "a calculated one from the Alexandria database"}, "ground_state": {"method": "r²SCAN", "program": "our DFT code", "energy_above_hull_meV_per_atom": 38, "magnetic_order": "none"}, "notes_on_the_results": {"notes": ["No conductivity was calculated, since the Boltzmann equation needs every phonon to be real.", "There are imaginary modes at 6 of the 6 wavevectors that were calculated. The lowest calculated mode is 34i cm⁻¹ at Γ. It has 62% of its kinetic energy on Ag, 22% on S and 14% on Y, and moves the atoms mostly along c. Ag moves furthest. So the crystal would distort at 0 K, unless zero-point motion prevents it. Heat can make such a structure stable, which harmonic phonons can't show.", "The remaining notes are on the crystal's structure and ground state.", "The crystal's relaxation moved far from the starting structure."]}, "run_times": {"this_property": ["Our DFT code, r²SCAN single point, 109 runs: from 11 s (12 atoms, 112 k-points) to 32 s (24 atoms, 56 k-points) on 16 vCPUs (AMD EPYC), summing to 39 min.", "Our DFT code, r²SCAN DFPT permittivity and Born charges with their ground state (12 atoms, 60 k-points, further k-points of its own for the field's response): 24 s on 16 vCPUs (AMD EPYC).", "phonopy, phonon spectrum and thermal properties from given force constants (12 atoms): 5 s on 4 vCPUs (AMD EPYC).", "phonopy, phonon density of states from given force constants (12 atoms): 3 s on 4 vCPUs (AMD EPYC).", "Together these used 11 vCPU-hours."]}}